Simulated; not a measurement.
{"formula": "Pb2Pa2O7", "space_group": "Cmmm", "property": "relaxed structure and formation energy", "method": {"name": "r²SCAN", "program": "dft", "known_error": "On compounds of Pa to Cm in our tests, with or without rVV10, it missed over 50 measured formation enthalpies by 0.07 to 0.08 eV per atom and 147 volumes by 2.2% on average. Its competing phases and elements may have used any of our builds. Put on one zero, their energies agreed within 0.13 meV per atom in nine of ten, but about one magnetic run in fifty ended in another state."}, "notes": ["A learned potential took the relaxation's first steps, and DFT finished it. No distortion of lower symmetry was looked for, except any that an order of spins or orbitals brings, so the crystal may be unstable against one.", "The values with spin–orbit coupling rest on a further run, with no atom moved. All the others leave it out. With Pa to Cm we haven't tested the coupling's effect on the formation energy against measurement, and it can differ much between functionals and between programs.", "The hull is built from a list of measured and predicted phases of these elements, in the same method. Most of those were relaxed by a learned potential and then loosely by DFT, which in a few left the potential's cell as it was.", "In our tests the cohesive energies of Th to Cm missed by up to 1 eV per atom.", "Without spin–orbit coupling, which lowers free atoms of Tl, Pb, Bi and Po, the cohesive energy is too high.", "A label such as O1 counts that element's sites, in the structure's order.", "The formation energy is relative to fcc Pb, tetragonal Pa and O₂ molecules.", "Our list of phases has no other structure of this formula, so none was compared.", "Few compounds of Pa have been made, so a missing competing phase is likelier than usual.", "Protactinium has no stable isotope, so this crystal is radioactive.", "Where empty 5f levels set the gap, that in r²SCAN can be far narrower than a hybrid functional's, and we haven't tested it against measurement."], "values": {"formation_energy_eV_per_atom": -2.915, "energy_above_hull_meV_per_atom": 25, "cohesive_energy_eV_per_atom": 6.39, "band_gap_eV": 2.37, "gap_is_direct": false, "least_direct_gap_eV": 2.64, "density_g_per_cm3": 9.64, "volume_Å3_per_atom": 15.48, "magnetic_order": "none", "formation_energy_with_spin_orbit_eV_per_atom": -2.875, "band_gap_with_spin_orbit_eV": 2.29, "least_direct_gap_with_spin_orbit_eV": 2.52, "dimensions_of_bonding": 3, "is_polar": false, "nearest_neighbours_Å": {"Pa–O": 2.22, "Pb–O": 2.36}, "neighbours": {"Pb": "6 O (2 at 2.36 and 4 at 2.59 Å)", "Pa": "7 O (1 at 2.22, 4 at 2.23 and 2 at 2.34 Å)", "O1": "2 Pa at 2.22 Å (180° apart)", "O2": "2 Pa at 2.34 Å and 2 Pb at 2.36 Å", "O3": "2 Pa at 2.23 Å (109° apart) and 2 Pb at 2.59 Å"}, "shortest_distances_of_other_pairs_Å": {"Pb–Pb": 3.6, "Pa–Pa": 3.63, "Pb–Pa": 3.88}, "lowest_mixture_of_other_formulas": [{"formula": "PbPa2O6", "space_group": "P-3m1", "share_of_atoms": 0.818, "formation_energy_eV_per_atom": -3.316, "structure_is_by_analogy": true}, {"formula": "PbO", "space_group": "P4/nmm", "share_of_atoms": 0.182, "formation_energy_eV_per_atom": -1.248, "structure_is_from": "the Materials Project"}], "energy_above_that_mixture_meV_per_atom": 25}, "structure": {"cell": {"a": 7.245, "b": 8.267, "c": 5.686}, "sites": [["Pb", "4g", 0.2512, 0, 0], ["Pa", "4j", 0, 0.232, 0.5], ["O", "2c", 0.5, 0, 0.5], ["O", "4k", 0, 0, 0.2648], ["O", "8m", 0.25, 0.25, 0.2734]], "relaxed_in": "r²SCAN", "before_relaxation": {"source": "a calculated one from the Alexandria database", "space_group": "Cmmm", "cell": {"a": 7.297, "b": 8.308, "c": 5.752}, "sites": [["Pb", "4g", 0.2505, 0, 0], ["Pa", "4j", 0, 0.2321, 0.5], ["O", "2c", 0.5, 0, 0.5], ["O", "4k", 0, 0, 0.2674], ["O", "8m", 0.25, 0.25, 0.2751]]}}, "notes_on_the_results": {"notes": ["Through its 6 O, Pb shares edges with 3 Pb and 4 Pa, and corners with 4 Pa. Through its 7 O, Pa shares edges with 4 Pb and 3 Pa, and corners with 4 Pb and 1 Pa.", "The relaxed crystal is itself among the listed phases, one from Alexandria.", "No moments survive from a start with parallel spins.", "The band gap is indirect, from a point near k = (0.67, 0, 0.5) to the zone-boundary point k = (0, 1, 0). The least direct gap lies at a point near k = (0.67, 0, 0.5). Here k is in the reciprocal axes of the conventional cell."]}, "run_times": {"relaxation_and_ground_state": ["The learned potential PET-MAD, first guess at the structure, which DFT may not use (11 atoms): 17 s on 4 vCPUs (Intel Xeon).", "r²SCAN single point, 3 runs (11 atoms): from 6 s (36 k-points) to 14 s (60 k-points, spin-polarised) on 4 vCPUs (AMD EPYC), summing to 31 s.", "r²SCAN relaxation (11 atoms, 60 k-points, 6 steps): 12 s on 4 vCPUs (AMD EPYC).", "r²SCAN single point with band energies, 2 runs (11 atoms, 60 k-points): 9 s (bands at 12 k-points) and 15 s (bands at 64 k-points) on 4 vCPUs (AMD EPYC).", "r²SCAN+SOC single point with band energies (11 atoms, 36 k-points, bands at 12 k-points): 12 s on 16 vCPUs (AMD EPYC).", "Together these used 8.8 vCPU-minutes."]}}